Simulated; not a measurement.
{"formula": "CuPt2S4", "space_group": "P2/m", "property": "point defect", "of": {"defect": "P on S's site", "site": ["S", "4o", 0.2834, 0.2676, 0.2308]}, "method": {"name": "HSE06 supercell at one k-point, with the atoms held where r²SCAN left them after a search in PBEsol, and corrected for its size", "program": "VASP 6.6.1, with our DFT code for the band gap and the permittivities, and pydefect 0.10.1 for the correction", "known_error": "Only two deep acceptors' levels were checked, which were 0.06 and 0.13 eV deeper than measured."}, "notes": ["Only the nearest neighbours are listed, so longer bonds may be left out.", "The remaining notes are on the crystal's structure and ground state.", "r²SCAN puts Cu's and Ag's filled d levels too high, so such a compound's gap is typically 0.6 to 1.1 eV too narrow, and can close."], "caution": "Some of these results are doubtful; see the notes after them.", "values": {"host_band_gap_eV": 0.9, "stable_charges": [0, -1], "transition_levels": [{"charges": "0/-1", "above_valence_band_eV": null, "below_conduction_band_eV": null}]}, "structure": {"cell": {"a": 6.23, "b": 6.931, "c": 6.417, "beta": 115.22}, "sites": [["Cu", "2m", 0.1612, 0, 0.3577], ["Pt", "1b", 0, 0.5, 0], ["Pt", "1h", 0.5, 0.5, 0.5], ["Pt", "2j", 0.5, 0.2484, 0], ["S", "2m", 0.2468, 0, 0.755], ["S", "2n", 0.2366, 0.5, 0.783], ["S", "4o", 0.2834, 0.2676, 0.2308]], "relaxed_in": "r²SCAN", "starting_structure": "a calculated one from the Materials Project"}, "ground_state": {"method": "r²SCAN", "program": "our DFT code", "energy_above_hull_meV_per_atom": 0, "magnetic_order": "none"}, "notes_on_the_results": {"notes": ["Charges from +1 to −1 were calculated, in a supercell of 56 atoms whose images lie 9.7 Å apart. There, at one mean-value k-point, away from Γ, VASP relaxed ten defect structures with PBEsol, and then, with r²SCAN, the best at each charge that the defect held. A relaxation stops, often at its first step in the second functional, once it is predicted to gain under 4 meV more in the first or 8 meV in the second, and that gain is counted. One that runs out of steps may have up to 50 meV left. The size correction (after Kumagai and Oba) uses a static permittivity of 14 to 25 by axis. Of three sites it is on the one that is lowest at a charge of −1, by 0.13 and 0.52 eV in PBEsol. Its other charges were started only there, and on another site its levels may differ.", "VASP then ran HSE06 on two of the defect's structures and on the perfect cell, with the atoms held. Those are the states that were stable in r²SCAN or might become so, and the hybrid hasn't tested any other charge. The valence-band top is the perfect cell's highest level, moved by r²SCAN's step from its k-point to the true top, and the gap of 0.9 eV is HSE06's by our DFT code. These values leave out spin–orbit coupling, which widens the ground state's gap by 0.07 eV.", "A carrier is widely spread in the hybrid. In so small a cell its exchange with itself and the size correction then make its level too deep, so that isn't settled. In our tests such acceptors came out 0.15 to 0.35 eV deeper than measured.", "As the Fermi level rises through the gap, the defect's charge goes from 0 to −1. (0/−1) isn't settled, and came out 0.12 eV above the valence-band top and 0.78 eV below the conduction-band bottom. No positive state was found to be stable in the gap.", "Counting from the valence-band top, the study from r²SCAN's energies, in the same gap, has (0/−1) shallow, about 0.033 eV from the valence-band top by a hydrogen-like model.", "At a charge of −1, it has 1 Cu at 2.25 Å and 3 Pt at 2.30 to 2.38 Å, where S had 1 Cu at 2.28 Å and 3 Pt at 2.33 to 2.39 Å. At a charge of 0, with one unpaired electron and 39% of the atoms' spin on one S, two Cu and one P, it has 1 Cu at 2.25 Å and 3 Pt at 2.29 to 2.40 Å, where S had 1 Cu at 2.28 Å and 3 Pt at 2.33 to 2.39 Å.", "At a charge of 0 a carrier has a wide orbital, which in so small a cell gains up to 0.13 eV too much by exchange with itself, so it may be bound that much less."]}, "run_times": {"this_property": ["Our DFT code, r²SCAN single point (14 atoms, 40 k-points): 9 s on 4 vCPUs (AMD EPYC).", "Our DFT code, HSE06 single point with band energies (14 atoms, 72 k-points, bands at 6 k-points): 4.0 min on 16 vCPUs (AMD EPYC).", "Our DFT code, HSE06 single point (14 atoms, 72 k-points): 3.0 min on 16 vCPUs (AMD EPYC).", "Our DFT code, r²SCAN single point with band energies (14 atoms, 90 k-points, bands at 4 k-points): 18 s on 4 vCPUs (AMD EPYC).", "Our DFT code, r²SCAN DFPT Γ-point phonons, permittivity and Born charges with their ground state (14 atoms, 168 k-points, further k-points of its own for the field's response): 4.8 min on 16 vCPUs (AMD EPYC).", "pydefect, finite-size charge corrections, 11 runs: 2 to 3 s each on 4 vCPUs, summing to 23 s.", "Its runs, timed or not, include those on the perfect crystal, and the semilocal search for the defect's structures."]}}